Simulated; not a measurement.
{"material": "amorphous SiO₂/largely crystalline HfO₂ with an oxide layer of 50% Ra and 50% Yb", "family": "dipole layers between amorphous silica and largely crystalline hafnia", "design": {"dopant": "Yb", "codopant": "Ra", "share": 50}, "added_cations_1e14_per_cm2": {"Ra": 3.63, "Yb": 3.63}, "method": "Learned potentials made this structure. NEP89 quenched the two films, and PET-MAD relaxed them, and then, with every mass set to 25 u, melted the middle of the stack at 5000 K, held it at 3200 K for 4.5 ps, cooled it to 1400 K in 9 ps and then to 100 K, and relaxed it. r²SCAN in VASP at 420 eV (PAW, Γ point, dipole correction) then relaxed it for up to 12 steps, towards 0.12 eV/Å. Atoms tagged 0 stayed where the potentials put them, and those tagged 2 moved as one body. A threshold shift is the vacuum step of a blank, which is the same stack with a layer of HfO₂, less this stack's. The learned potential is poor for open 4f shells, so it melted Lu in place of Yb, and only the DFT relaxation tells the two apart. There Yb is trivalent, with its 4f electrons held in the core, so their levels are left out of the gap. Our DFT code has no PAW file of Eu, Gd or Yb with 4f in the core, so VASP calculated these cells. The undoped ones are our DFT code's.", "check_against_measurements": "This method missed its check: for six elements, differences between mean shifts were 0.32 V off, where 0.25 was allowed and predicting no change gives 0.44. That supports a large change's direction, and not its size. The other quantities are unchecked. No measured shift was compared for Ra. No measured shift was compared for Yb.", "limits": "There is no silicon channel, gate metal or fixed charge, and the layer was put at the interface by hand. The potentials have no explicit long-range electrostatics. PET-MAD's energies favour large dipoles more than r²SCAN's do, so it probably exaggerates differences between layers. The slab's free faces can set its gap. The melt's height is fixed by an assumed volume for each oxide, which the added thickness mostly repeats.", "note": "This is one small glass. Its step scatters from glass to glass by 0.6 to 1.2 V, depending on the layer, so only the mean of many is a prediction. A state's shares are of its weight inside VASP's PAW spheres, and another division would give other shares.", "zero_of_the_shifts": "The blank only adds HfO₂ to HfO₂, which should shift nothing, yet its vacuum step lies 0.26 ± 0.05 V from that of the stack with no layer, for an unknown cause. So the zero of these shifts is unsure by about that much, and those from the blank were mostly more negative than the measured ones.", "threshold_shift_of_all_cells_V": {"mean": -0.791, "standard_error": 0.085, "cells": 128, "mean_from_the_stack_with_no_layer": -0.526}, "r2SCAN": {"vacuum_step_hafnia_less_silica_eV": 1.061, "slab_gap_eV": 2.517, "highest_filled_state_shares": {"O": 0.92, "Si": 0.0, "Hf": 0.07, "Ra": 0.0, "Yb": 0.01}, "lowest_empty_state_shares": {"O": 0.41, "Si": 0.28, "Hf": 0.0, "Ra": 0.0, "Yb": 0.31}, "threshold_shift_V": -2.687, "largest_force_left_eV_per_angstrom": 3.929, "dopants": {"Ra": {"effective_coordination_number": 6.43, "oxygen_bond_angstrom": 2.829, "share_of_its_oxygens_on_Si": 0.42, "share_of_its_oxygens_on_Hf": 0.73}, "Yb": {"effective_coordination_number": 4.5, "oxygen_bond_angstrom": 2.123, "share_of_its_oxygens_on_Si": 0.24, "share_of_its_oxygens_on_Hf": 0.76}}, "Si_O_Si_bridges": 43, "oxygens_on_one_Si": 11, "O_O_bonds": 0}, "structure_from_the_learned_potentials": {"cell_angstrom": [10.5, 10.5, 30.0], "elements": "O Si O O O O O O O O O O O Si Si Si O O Si Si O O O O Si Si O Si Si O Si O Si O O O O Si O Si Si O O O Si O O O O O Si O O O O O O O Si O Si O Si O O Si Si Si Si O O O O Hf O O O Hf O O O Hf O O Hf O O Hf Hf O O Hf O O O O Hf O O O O Hf Hf O Hf O Hf Hf O Hf O O O Hf O O Hf O O Hf O O O Hf Hf O Hf O O O O Hf Hf O O Hf O O O O O Hf O O Ra O O Ra Yb O O Yb O O O Yb Ra Yb O Ra O O", "tags": "100110001110111100110010000011100110110001111101011010011110000111001100121121222111221122211111122121222221211212221121221121112212211221112221111111111111111111", "positions_angstrom": [[7.806, 9.579, 13.645], [8.002, 7.991, 6.259], [7.133, 3.147, 7.63], [7.953, 6.498, 9.595], [1.232, 6.67, 10.654], [8.863, 3.274, 5.722], [6.727, 7.056, 5.872], [1.797, 2.548, 8.709], [0.333, 8.049, 12.767], [4.772, 5.514, 13.238], [7.347, 1.507, 12.555], [3.029, 1.208, 6.795], [10.445, 0.601, 12.996], [3.526, 0.088, 12.162], [9.847, 4.192, 11.533], [6.703, 1.352, 16.917], [7.755, 9.486, 5.597], [6.931, 1.698, 5.373], [4.858, 4.964, 11.71], [3.611, 5.799, 14.388], [6.109, 5.636, 8.005], [7.339, 0.576, 7.733], [10.485, 3.983, 10.065], [2.779, 5.827, 8.611], [5.842, 5.8, 6.418], [6.678, 1.872, 8.5], [9.803, 2.257, 8.178], [6.895, 0.259, 6.175], [4.458, 8.943, 9.714], [2.627, 6.977, 13.748], [1.792, 8.369, 13.485], [10.271, 7.116, 8.39], [10.006, 3.238, 6.859], [2.399, 1.331, 12.041], [5.62, 3.492, 11.773], [5.298, 10.439, 6.177], [5.799, 5.798, 10.712], [7.017, 2.672, 11.499], [10.113, 4.796, 7.305], [2.876, 5.554, 7.011], [8.895, 7.682, 9.048], [7.094, 1.973, 10.039], [8.284, 3.724, 11.605], [4.393, 10.133, 10.826], [10.455, 7.171, 11.462], [0.31, 3.231, 12.515], [8.03, 8.326, 7.844], [3.368, 5.169, 11.068], [1.516, 6.285, 6.426], [5.301, 8.815, 14.912], [0.803, 1.64, 12.14], [4.183, 9.732, 8.342], [4.62, 0.475, 13.243], [0.881, 2.665, 6.21], [4.234, 6.1, 6.287], [9.474, 8.261, 10.552], [5.501, 4.392, 15.752], [3.425, 7.791, 10.16], [2.717, 6.347, 10.121], [3.01, 3.944, 6.817], [10.464, 6.344, 6.966], [6.355, 4.455, 5.603], [4.367, 0.51, 7.38], [9.758, 5.769, 11.936], [0.172, 1.448, 10.592], [6.348, 6.504, 9.381], [2.219, 2.569, 7.129], [7.271, 3.165, 6.017], [0.336, 2.539, 9.39], [5.825, 8.059, 9.45], [9.401, 7.14, 5.96], [5.075, 1.674, 8.283], [7.345, 10.051, 20.503], [9.206, 10.022, 24.199], [4.097, 1.966, 20.96], [4.058, 6.474, 15.827], [5.706, 8.559, 22.806], [9.655, 5.934, 17.16], [2.206, 0.782, 22.619], [2.207, 3.307, 22.807], [7.456, 0.816, 24.575], [9.077, 0.626, 20.495], [0.5, 4.675, 20.445], [4.34, 9.894, 20.368], [7.455, 7.44, 23.095], [3.954, 6.066, 24.567], [2.624, 9.269, 12.445], [6.161, 10.407, 14.429], [2.206, 10.024, 24.2], [3.957, 8.874, 24.627], [9.204, 0.776, 22.616], [5.711, 0.777, 20.564], [3.858, 4.659, 20.28], [7.657, 6.248, 16.66], [9.081, 1.844, 18.898], [7.407, 7.065, 20.952], [5.598, 5.71, 20.45], [3.956, 0.816, 24.57], [2.206, 8.557, 22.808], [5.916, 4.436, 18.513], [5.707, 6.033, 22.614], [5.789, 5.788, 17.011], [3.956, 2.191, 23.1], [9.206, 3.302, 22.811], [5.706, 4.775, 24.196], [7.453, 3.626, 24.626], [3.954, 7.442, 23.097], [0.88, 4.078, 15.337], [7.455, 8.874, 24.622], [3.698, 8.347, 19.309], [0.494, 2.258, 15.467], [0.457, 3.623, 24.626], [4.293, 9.167, 17.629], [5.707, 10.025, 24.199], [9.208, 8.553, 22.808], [0.453, 6.064, 24.576], [7.52, 3.209, 19.064], [5.29, 6.913, 18.779], [9.209, 6.026, 22.615], [2.231, 5.699, 20.591], [2.2, 6.03, 22.617], [3.956, 3.625, 24.625], [2.223, 6.877, 18.958], [0.472, 8.131, 19.115], [0.455, 7.437, 23.101], [0.418, 7.241, 20.964], [9.031, 5.78, 20.547], [3.962, 7.143, 21.018], [0.456, 8.873, 24.627], [7.455, 6.067, 24.567], [7.435, 2.063, 20.888], [2.206, 4.774, 24.199], [7.455, 2.189, 23.101], [0.844, 4.565, 17.247], [7.366, 4.583, 20.605], [0.456, 2.188, 23.1], [5.706, 3.308, 22.805], [9.784, 9.742, 19.232], [7.575, 2.711, 16.924], [9.21, 6.966, 18.962], [5.708, 0.782, 22.618], [9.206, 4.774, 24.199], [0.454, 0.814, 24.571], [0.383, 1.734, 20.92], [7.28, 8.68, 18.407], [5.497, 1.388, 15.813], [9.796, 5.235, 15.196], [10.242, 10.481, 16.138], [2.358, 0.796, 20.389], [9.033, 4.502, 18.641], [1.97, 9.451, 19.337], [3.56, 8.543, 15.88], [0.178, 7.652, 17.113], [7.488, 0.043, 16.356], [1.705, 9.119, 14.893], [0.324, 3.098, 19.03], [7.597, 3.903, 14.597], [8.737, 10.349, 12.118], [6.127, 1.394, 18.494], [3.827, 2.938, 17.331], [1.975, 1.901, 18.626], [2.734, 4.48, 14.656]]}, "structure_after_r2SCAN": {"cell_angstrom": [10.5, 10.5, 30.0], "elements": "O Si O O O O O O O O O O O Si Si Si O O Si Si O O O O Si Si O Si Si O Si O Si O O O O Si O Si Si O O O Si O O O O O Si O O O O O O O Si O Si O Si O O Si Si Si Si O O O O Hf O O O Hf O O O Hf O O Hf O O Hf Hf O O Hf O O O O Hf O O O O Hf Hf O Hf O Hf Hf O Hf O O O Hf O O Hf O O Hf O O O Hf Hf O Hf O O O O Hf Hf O O Hf O O O O O Hf O O Ra O O Ra Yb O O Yb O O O Yb Ra Yb O Ra O O", "tags": "100110001110111100110010000011100110110001111101011010011110000111001100121121222111221122211111122121222221211212221121221121112212211221112221111111111111111111", "positions_angstrom": [[7.886, 9.394, 13.435], [8.002, 7.991, 6.259], [7.133, 3.147, 7.63], [7.947, 6.492, 9.572], [1.22, 6.616, 10.626], [8.863, 3.274, 5.722], [6.727, 7.056, 5.872], [1.797, 2.548, 8.709], [0.392, 7.902, 12.82], [4.73, 5.323, 13.264], [7.338, 1.386, 12.51], [3.029, 1.208, 6.795], [10.458, 0.574, 12.992], [3.494, -0.009, 12.178], [9.832, 4.153, 11.581], [6.4, 1.203, 16.812], [7.755, 9.486, 5.597], [6.931, 1.698, 5.373], [4.832, 4.903, 11.716], [3.65, 5.556, 14.622], [6.109, 5.636, 8.005], [7.339, 0.576, 7.733], [10.437, 3.946, 10.086], [2.779, 5.827, 8.611], [5.842, 5.8, 6.418], [6.678, 1.872, 8.5], [9.803, 2.257, 8.178], [6.895, 0.259, 6.175], [4.445, 8.916, 9.714], [2.919, 6.98, 13.721], [1.875, 8.226, 13.51], [10.271, 7.116, 8.39], [10.006, 3.238, 6.859], [2.445, 1.305, 12.046], [5.619, 3.419, 11.676], [5.298, 10.439, 6.177], [5.81, 5.796, 10.767], [7.035, 2.599, 11.499], [10.113, 4.796, 7.305], [2.876, 5.554, 7.011], [8.895, 7.682, 9.048], [7.144, 1.952, 10.012], [8.281, 3.655, 11.67], [4.368, 10.1, 10.813], [10.471, 7.119, 11.489], [0.329, 3.2, 12.523], [8.03, 8.326, 7.844], [3.373, 5.098, 11.014], [1.516, 6.285, 6.426], [5.654, 8.592, 14.962], [0.846, 1.612, 12.177], [4.183, 9.732, 8.342], [4.618, 0.197, 13.281], [0.881, 2.665, 6.21], [4.234, 6.1, 6.287], [9.498, 8.231, 10.552], [4.591, 4.525, 15.433], [3.432, 7.747, 10.141], [2.712, 6.308, 10.138], [3.01, 3.944, 6.817], [10.464, 6.344, 6.966], [6.355, 4.455, 5.603], [4.367, 0.51, 7.38], [9.725, 5.735, 11.915], [0.215, 1.419, 10.596], [6.333, 6.48, 9.416], [2.219, 2.569, 7.129], [7.271, 3.165, 6.017], [0.336, 2.524, 9.412], [5.829, 8.05, 9.438], [9.401, 7.14, 5.96], [5.075, 1.674, 8.283], [6.851, 9.756, 20.311], [8.716, 9.703, 24.079], [3.6, 1.623, 20.818], [3.808, 6.565, 15.996], [5.216, 8.24, 22.685], [9.169, 5.577, 17.079], [1.716, 0.463, 22.499], [1.717, 2.988, 22.687], [6.967, 0.497, 24.454], [8.584, 0.32, 20.376], [0.053, 4.421, 20.338], [3.792, 9.584, 20.304], [6.965, 7.121, 22.975], [3.464, 5.747, 24.446], [2.513, 9.226, 12.375], [6.309, 10.231, 14.333], [1.716, 9.705, 24.08], [3.467, 8.555, 24.506], [8.714, 0.457, 22.496], [5.223, 0.427, 20.441], [3.396, 4.417, 20.25], [7.141, 5.858, 16.597], [8.572, 1.565, 18.785], [6.932, 6.759, 20.858], [5.122, 5.454, 20.388], [3.466, 0.497, 24.45], [1.716, 8.238, 22.688], [5.333, 4.095, 18.426], [5.217, 5.714, 22.494], [5.287, 5.528, 17.083], [3.466, 1.872, 22.98], [8.716, 2.983, 22.69], [5.216, 4.456, 24.076], [6.963, 3.307, 24.505], [3.465, 7.124, 22.977], [0.58, 3.89, 15.293], [6.965, 8.555, 24.502], [3.262, 8.08, 19.142], [0.841, 2.054, 15.404], [-0.033, 3.304, 24.505], [4.024, 9.036, 17.578], [5.217, 9.706, 24.079], [8.718, 8.234, 22.687], [-0.037, 5.745, 24.455], [7.01, 2.931, 19.006], [4.905, 6.691, 18.706], [8.72, 5.707, 22.494], [1.761, 5.454, 20.483], [1.71, 5.712, 22.496], [3.467, 3.306, 24.505], [1.783, 6.6, 18.837], [0.021, 7.802, 18.981], [-0.034, 7.118, 22.98], [-0.028, 6.974, 20.852], [8.539, 5.496, 20.445], [3.477, 6.9, 20.887], [-0.033, 8.554, 24.507], [6.966, 5.748, 24.446], [6.917, 1.752, 20.795], [1.716, 4.456, 24.078], [6.965, 1.87, 22.98], [0.364, 4.282, 17.218], [6.848, 4.298, 20.511], [-0.034, 1.869, 22.979], [5.216, 2.989, 22.685], [9.387, 9.446, 19.189], [7.016, 2.699, 16.838], [8.763, 6.648, 18.863], [5.219, 0.463, 22.498], [8.716, 4.455, 24.079], [-0.036, 0.495, 24.451], [-0.112, 1.446, 20.812], [6.962, 8.488, 18.076], [5.24, 1.088, 15.671], [9.31, 4.758, 15.148], [10.363, 10.356, 16.406], [1.853, 0.449, 20.264], [8.545, 4.2, 18.612], [1.537, 9.163, 19.023], [3.735, 8.621, 15.638], [-0.373, 7.324, 16.988], [7.449, 0.095, 16.172], [1.762, 9.029, 14.895], [-0.162, 2.81, 18.968], [6.995, 3.879, 14.524], [8.832, 10.28, 12.016], [5.765, 1.09, 18.347], [3.278, 2.482, 17.06], [1.415, 1.545, 18.501], [2.229, 4.661, 14.573]]}, "run_times": ["melt and quench of 2 cells with the learned potential PET-MAD, 64 runs (162 atoms): 2,057 to 6,083 s each on 4 vCPUs (AMD EPYC, Intel Xeon).", "r²SCAN relaxation in VASP, 128 runs (162 atoms): 1,213 to 7,098 s each on 16 vCPUs (AMD EPYC, Intel Xeon).", "HSE06 single point in VASP, 4 runs (162 atoms): 1,849 to 2,240 s each on 16 vCPUs (AMD EPYC, Intel Xeon)."]}